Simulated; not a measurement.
{"formula": "Ba2SiO4", "space_group": "Pnma", "property": "point defect", "of": {"defect": "interstitial O"}, "method": {"name": "r²SCAN supercell at one k-point, searched from several starting structures in PBEsol, relaxed in VASP, given its energies by single points in our DFT code, corrected for its size, and set against HSE06's band edges, with VASP's changes of energy in a larger supercell of 112 atoms", "program": "VASP 6.6.1 for the supercells' structures, with our DFT code for their energies, our DFT code for the band edges and the permittivity, and pydefect 0.10.1 for the correction", "known_error": "This sort of defect wasn't checked systematically, but donors' levels deeper than 0.1 eV were 0.4 eV from measured ones on average, and anion vacancies' 0.6 eV; formation energies were 0.5 eV off for Schottky and Frenkel pairs, nearly all in halides, and a like calculation of neutral oxygen vacancies was 0.8 eV off; those tests had no larger supercell. All those tests but the oxygen vacancies' had VASP's energies for the supercells, and not our DFT code's. The cells weren't relaxed again in our DFT code, which would usually change the energies only slightly. A capture's relaxation and emission peak are more sensitive to that."}, "notes": ["Charges from +2 to −2 were calculated, in a supercell of 56 atoms whose images lie 9.5 Å apart. There, at one mean-value k-point, away from Γ, VASP relaxed 50 defect structures with PBEsol, and then, with r²SCAN, the best at each charge that the defect held. A relaxation stops, often at its first step in the second functional, once it is predicted to gain under 4 meV more in the first or 8 meV in the second, and that gain is counted. One that runs out of steps may have up to 50 meV left. The size correction (after Kumagai and Oba) uses a static permittivity of 12.5 to 18.2 by axis.", "The remaining notes are on the crystal's structure and ground state.", "The gap in r²SCAN is typically 20 to 30% too narrow, by our tests."], "caution": "Some of these results are doubtful; see the notes after them.", "values": {"host_band_gap_eV": 6.42, "stable_charges": [1, 0, -2], "further_charges_may_be_stable": true, "transition_levels": [{"charges": "+1/0", "above_valence_band_eV": 1.15, "below_conduction_band_eV": 5.27}, {"charges": "0/-2", "above_valence_band_eV": 2.92, "below_conduction_band_eV": 3.51}], "formation_energy_with_fermi_level_at_valence_band_top_eV": {"+1": 1.11, "0": 2.26, "-1": 5.27, "-2": 8.09}, "formation_energy_with_fermi_level_in_mid_gap_eV": 1.67, "growth_for_these_energies": {"favours_the_defect": "most", "chemical_potentials_from_elements_at_0_K_eV": {"O": -1.1}, "in_equilibrium_with": ["O₂ gas at 1000 K and 1 bar"]}, "opposite_growth": {"chemical_potentials_from_elements_at_0_K_eV": {"O": -5.37}, "in_equilibrium_with": ["solid Ba₃Si₂ (structure by analogy)", "solid Ba₃SiO from the Materials Project"], "adds_to_formation_energy_eV": 4.27}, "unpaired_electrons": {"+1": 1, "0": 0, "-2": 0}, "capture_of_a_carrier": {"charge_before": 0, "captures": "electron", "zero_phonon_line_eV": 3.41, "relaxation_energy_eV": null, "mean_phonon_energy_meV": null, "huang_rhys_factor": null, "classical_barrier_to_nonradiative_capture_eV": null, "emission_peak_if_radiative_eV": null, "emission_width_at_300_K_eV": null}}, "structure": {"cell": {"a": 7.521, "b": 5.802, "c": 10.257}, "sites": [["Ba", "4c", 0.0086, 0.25, 0.1943], ["Ba", "4c", 0.3389, 0.25, 0.9155], ["Si", "4c", 0.272, 0.25, 0.5794], ["O", "4c", 0.1941, 0.25, 0.4291], ["O", "4c", 0.4885, 0.25, 0.584], ["O", "8d", 0.1929, 0.0189, 0.6498]], "relaxed_in": "r²SCAN", "starting_structure": "a calculated one from the Materials Project"}, "ground_state": {"method": "r²SCAN", "program": "our DFT code", "energy_above_hull_meV_per_atom": 0, "magnetic_order": "none"}, "notes_on_the_results": {"notes": ["Aligned by the mean electrostatic potential, HSE06's valence-band top lies 0.78 eV below r²SCAN's, and its conduction-band bottom 0.29 eV above r²SCAN's, whose gap is 5.35 eV with the supercell's settings. Unless it is said below, a deep level stays put while those edges move, so its depth changes by that edge's shift.", "The formation energies and levels are from single points in our DFT code with r²SCAN, at the same k-point, on the structures that VASP relaxed: the perfect cell's and the defect's at charges of +2, +1, 0, −1 and −2. The elements' energies are our DFT code's too, as the chemical potentials are. The structures, the spins, the orbitals that decide which states count, the changes in the larger supercell and the relaxation that follows a capture are VASP's. So are r²SCAN's own gap and band edges above, and the energy by which the perfect crystal traps a carrier, which therefore compares only roughly with the energies here.", "With r²SCAN, VASP also relaxed the states that are stable or nearly so in a larger supercell, of 112 atoms whose images lie 12.7 Å apart, and corrected them likewise. That changed their energies by −0.08 eV at +2, −0.02 eV at +1, 0.00 eV at 0, +0.01 eV at −1 and −0.06 eV at −2. The results include those changes, while the structures, the relaxation that follows a capture and any other state's energy are the first cell's. Counting from the valence-band top, the first cell alone gave (+2/+1) at 0.20 eV; (+1/0) at 1.13 eV; (0/−2) at 2.94 eV. Not all of that is settled.", "The level (0/−2) takes more than one electron at once, but there the charge −1 lies 0.10 eV higher, so near that a negative U isn't shown.", "At a charge of −2, it has 1 Si at 1.78 Å and 2 Ba at 2.53 to 2.63 Å, and one O atom has moved 1.0 Å away from it. At a charge of 0, it has 1 O at 1.50 Å. At a charge of +1, with one unpaired electron and 74% of the atoms' spin on three O, it has 1 O at 1.42 Å. At a charge of +2, it has 1 O at 1.41 Å.", "From its element at 0 K, whatever else that would form, it costs 1.10 eV less.", "At a charge of 0 the defect can capture an electron from the conduction-band bottom, which frees 3.41 eV. The energy that the atoms then give to phonons is uncertain, since before they move the captured carrier may lie partly in a band, so it isn't given, and nor is what follows from it. Any error in HSE06's gap passes into these energies. This capture is at the level (0/−1), 3.01 eV above the valence-band top and 3.41 eV below the conduction-band bottom. That isn't among the levels above, since the state at a charge of −1 misses being stable by 0.10 eV where it comes nearest. In that state, with one unpaired electron and 89% of the atoms' spin on two O, it has 1 Si at 1.85 Å, 1 O at 2.04 Å and 2 Ba at 2.58 to 2.64 Å, and one O atom has moved 0.9 Å away from it. The electron is taken from its band's edge, though by this method it first traps itself in this crystal, by perhaps 0.21 eV, which would lower the zero-phonon line by as much.", "At a charge of +2, but for the move of the valence-band top to HSE06's, holes are bound hardly more deeply than in the perfect crystal, if at all, and may lie on the host. So that charge isn't counted. Whether a charge more positive than +1 is stable isn't known, since that turns on an energy that this method can't give.", "These numbers aren't settled, and are only for information. With the Fermi level at the valence-band top, the formation energy came out at 0.85 eV at a charge of +2. Counted from the valence-band top, the runs put the level (+2/+1) at 0.27 eV.", "O₂ is taken as no richer than at 1000 K and 1 bar, and all else is at 0 K. With the Fermi level less than 2.38 eV below the conduction-band bottom its energy is below zero, so it would form until it had pushed the Fermi level back.", "Each charge's spin was chosen at a k-point that splits degenerate levels, and in PBEsol unless another came close there, so a higher one may be the true one. Only its likeliest places were calculated, so a lower one may have been missed. Only the nearest neighbours are listed, so longer bonds may be left out. HSE06 often makes so wide a gap too narrow, by a few tenths of an eV or, in the widest, by over 2 eV, so levels may lie further from one edge or both than is given, and one just inside the true gap may be missed. The edges' error also passes into the formation energies of charged states, and of those with a shallow or localised carrier."]}, "run_times": {"this_property": ["Our DFT code, r²SCAN single point, 7 runs: from 17 s (57 atoms, 1 k-point, charged cell) to 45 s (28 atoms, 24 k-points) on 4 vCPUs, summing to 3.6 min.", "Our DFT code, HSE06 single point with band energies (28 atoms, 18 k-points, bands at 7 k-points): 2.0 min on 16 vCPUs (AMD EPYC 9R45).", "Our DFT code, r²SCAN single point with band energies (28 atoms, 54 k-points, bands at 4 k-points): 20 s on 4 vCPUs (Intel Xeon 6975P-C).", "Our DFT code, r²SCAN DFPT Γ-point phonons, permittivity and Born charges with their ground state (28 atoms, 24 k-points, further k-points of its own for the field's response): 4.1 min on 4 vCPUs (Intel Xeon 6975P-C).", "pydefect, finite-size charge corrections, 45 runs: 2 to 4 s each on 4 vCPUs, summing to 2.0 min.", "Its runs, timed or not, include those on the perfect crystal, and any on an element, but not those behind its hull of competing phases."]}}